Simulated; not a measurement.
{"formula": "CuAuBe4", "space_group": "F-43m", "property": "optical response and colour of a metal", "method": {"name": "r²SCAN", "program": "dft", "known_error": "In our tests on 21 metals, its reflectance near 633 nm missed the measured one by 4 percentage points in the median, but by 19 to 28 in copper, TiN and AuAl₂, and in an earlier test by 38 in VN."}, "notes": ["The spectrum is that of independent particles, without local fields or spin–orbit coupling. The free electrons' damping isn't calculated, but taken as 0.1 eV. The transitions between bands are smeared by 0.1 eV, and their lifetimes, which would smooth peaks and dips, are left out.", "A reflectance is a flat surface's at normal incidence, and the colour is that of its mirror reflection in daylight. They and ε are means over polarisations. The film is free-standing and has that mean ε, and the sunlight is AM1.5G. The sphere is far smaller than the wavelength, and a value for a range is a mean over photon energy. The dip is the lowest clear local minimum from 390 to 750 nm, and its place is only rough.", "The lowest plasmon is taken as the first energy at which ε₁ rises through zero with an ε₂ under 2, or under 5 if that zero is sharp. The strongest peak of energy loss can lie far higher. Over 8 eV ε₁ often grazes zero, so the plasmon can be many eV wide, and another zero could have counted. Its energy hasn't been tested against measurement."], "values": {"unscreened_plasma_energy_of_free_electrons_eV": 5.34, "lowest_plasmon_eV": 18.94, "interband_onset_eV": null, "reflectance_percent": {"450 nm": 36, "550 nm": 44, "633 nm": 50, "650 nm": 51}, "permittivity_at_633_nm": {"ε1": -1.1, "ε2": 15}, "dip_in_reflectance": {"wavelength_nm": 450, "reflectance_percent": 36}, "interband_ε2": {"0.5 eV": 32, "0.75 eV": 26, "1 eV": 26, "1.25 eV": 17, "1.5 eV": 16, "2 eV": 14, "3 eV": 12, "5 eV": 9.4}, "plasmonic_quality_−ε1/ε2_at_633_nm": 0.07, "colour_CIELAB": {"L*": 72, "a*": 3, "b*": 9, "C*": 10}, "sunlight_absorbed_by_an_opaque_piece_percent": 45, "daylight_through_a_10_nm_film_percent": 35, "absorption_of_a_small_sphere_in_water_um2_per_um3": {"400 to 700 nm": 16, "700 to 1350 nm": 7.3}, "mean_interband_ε2_from_800_to_2500_nm": 23}, "structure": {"cell": {"a": 6.174}, "sites": [["Cu", "4a", 0, 0, 0], ["Au", "4c", 0.25, 0.25, 0.25], ["Be", "16e", 0.6254, 0.6254, 0.6254]], "relaxed_in": "r²SCAN", "starting_structure": "a calculated one from the Alexandria database"}, "ground_state": {"method": "r²SCAN", "program": "dft", "energy_above_hull_meV_per_atom": 0, "magnetic_order": "none"}, "notes_on_the_results": {"notes": ["The mean ε₁ first rises through zero at 2.15 eV, but with an ε₂ of 13 that is too damped to count as a plasmon. The lowest zero that is sharp, or has little loss, is the plasmon at 18.94 eV.", "Up to 8 eV, the mean ε₂ of the transitions between bands has local peaks of 33 at 0.5 eV and 18 at 3.5 eV. It is already over 1 at 0.3 eV, the lowest energy that is looked at, so no onset is given. A clear window, in which it stays under 1 just above the plasmon, is looked for only where the plasmon lies under 5 eV.", "Between 0.5 and 5 eV, a small sphere of it in water absorbs with its most prominent peak at 2.50 eV, where its cross-section for each volume is 19 μm² per μm³ and ε is 2.4 + 10i. By 5 eV that cross-section has risen further, to 56. The sphere's plasmon needs ε₁ near −3.5 and a small ε₂."]}, "run_times": {"this_property": ["r²SCAN single point with independent-particle optics (6 atoms, 1,024 k-points, 45 bands, k·p interpolation between the k-points): 12 s on 4 vCPUs (Intel Xeon)."]}}